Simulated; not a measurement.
{"formula": "Sr3Zn3In", "space_group": "C2/m", "property": "electric field gradients and quadrupole couplings", "method": {"name": "r²SCAN", "program": "dft", "known_error": "In our tests on 74 crystals, none a known magnet or with a U, 83 quadrupole couplings lay typically 10% from the measured ones, but small ones can be far off, and in four salts with nearly degenerate d orbitals Fe's Mössbauer splittings were mostly 1.6 to 3 times too large."}, "notes": ["The gradients are for atoms at rest. Vzz is the tensor's principal value of largest size. A coupling is the size of eQVzz/h, for the isotope's tabulated quadrupole moment Q (Stone, IAEA, INDC(NDS)-0833, 2021). A site's number counts its element's sites in the structure's order.", "Spin–orbit coupling is left out, which can move the gradients at and beside In. In our tests it moved some heavy elements' by next to nothing, and Bi's in Bi₂Se₃ by over half.", "The gradients are those of the magnetic state, whose order, uneven filling of the orbitals or slight distortion can give a site a gradient or an asymmetry that the structure's symmetry forbids. Where it makes a site's atoms differ, the largest is given. An NQR line leaves out the hyperfine field of that order, which would split it."], "caution": "The crystal's structure or ground state is in some doubt; see the notes after the results.", "values": {"sites": {"Sr1": {"Vzz_1e21_V_per_m2": 2.6, "asymmetry": 0.04, "isotope": "87Sr", "quadrupole_coupling_size_MHz": 19.2, "highest_NQR_line_MHz": 3.2}, "Sr2": {"Vzz_1e21_V_per_m2": 2.51, "asymmetry": 0.41, "isotope": "87Sr", "quadrupole_coupling_size_MHz": 18.5, "highest_NQR_line_MHz": 3.04}, "Sr3": {"Vzz_1e21_V_per_m2": 2.67, "asymmetry": 0.08, "isotope": "87Sr", "quadrupole_coupling_size_MHz": 19.7, "highest_NQR_line_MHz": 3.28}, "Zn1": {"Vzz_1e21_V_per_m2": 3.85, "asymmetry": 0.22, "isotope": "67Zn", "quadrupole_coupling_size_MHz": 11.3, "highest_NQR_line_MHz": 3.37}, "Zn2": {"Vzz_1e21_V_per_m2": -4.9, "asymmetry": 0.23, "isotope": "67Zn", "quadrupole_coupling_size_MHz": 14.5, "highest_NQR_line_MHz": 4.29}, "Zn3": {"Vzz_1e21_V_per_m2": -4.69, "asymmetry": 0.36, "isotope": "67Zn", "quadrupole_coupling_size_MHz": 13.8, "highest_NQR_line_MHz": 4.05}, "In": {"Vzz_1e21_V_per_m2": 7.62, "asymmetry": 0.09, "Vzz_axis": "towards a neighbouring Zn", "isotope": "115In", "quadrupole_coupling_size_MHz": 142, "highest_NQR_line_MHz": 23.7}}}, "structure": {"cell": {"a": 11.497, "b": 4.798, "c": 15.9, "beta": 110.21}, "sites": [["Sr", "4i", 0.0432, 0, 0.3882], ["Sr", "4i", 0.1059, 0, 0.9228], ["Sr", "4i", 0.2598, 0, 0.2316], ["Zn", "4i", 0.3756, 0, 0.4607], ["Zn", "4i", 0.4105, 0, 0.9223], ["Zn", "4i", 0.4412, 0, 0.7711], ["In", "4i", 0.2494, 0, 0.6047]], "relaxed_in": "r²SCAN", "starting_structure": "a guess, made by putting other elements into a known structure and scaling its cell"}, "ground_state": {"method": "r²SCAN", "program": "dft", "energy_above_hull_meV_per_atom": 32, "magnetic_order": "ferromagnetic", "kind_of_order_is_decided_in_this_method": false}, "notes_on_the_results": {"notes": ["By Löwdin's projections, In's p orbital along the axis of Vzz holds 0.92 electrons, and the two across it 1.01 each on average. These counts move charge from anions to cations, so they compare only between sites with like neighbours, and to about 0.03 electron. In our tests an imbalance of under 0.2 electron followed the gradient poorly.", "At Sr1, Sr2, Sr3, Zn1, Zn2 and Zn3, a coarser mesh of k-points may change the gradient by up to a quarter, or by 0.04 × 10²¹ V/m² where it is small.", "The remaining notes are on the crystal's structure and ground state.", "Another structure of this formula, one from Alexandria in space group Cmcm, lies 16 meV per atom below the crystal.", "The magnetic order is undecided, since no order with opposed spins was tried. DFT often gives a metal weak moments that the real one lacks, so this one's may not be real."]}, "run_times": {"this_property": ["r²SCAN single point with electric field gradients, 2 runs (14 atoms, spin-polarised): 1.8 min (288 k-points) and 2.9 min (540 k-points) on 16 vCPUs (Intel Xeon).", "r²SCAN single point (14 atoms, 288 k-points, spin-polarised): 2.2 min on 16 vCPUs (Intel Xeon).", "Together these used 1.8 vCPU-hours."]}}